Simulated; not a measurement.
{"formula": "Ba6Bi2PN", "space_group": "P2_1/c", "property": "relaxed structure and formation energy", "method": {"name": "r²SCAN+rVV10", "program": "dft"}, "notes": ["A learned potential took the relaxation's first steps, and DFT finished it. No distortion of lower symmetry was looked for, except any that an order of spins or orbitals brings, so the crystal may be unstable against one.", "The values with spin–orbit coupling rest on a further run, with no atom moved. All the others leave it out.", "The hull is built from a list of measured and predicted phases of these elements, in the same method. Most of those were relaxed by a learned potential and then loosely by DFT, which in a few left the potential's cell as it was.", "Without spin–orbit coupling, which lowers free atoms of Tl, Pb, Bi and Po, the cohesive energy is too high.", "A label such as Ba1 counts that element's sites, in the structure's order.", "The formation energy is relative to bcc Ba, rhombohedral Bi, black P (measured enthalpies usually start from red P or else from white P, which lies higher) and N₂ molecules.", "Our list of phases has no other structure of this formula, so none was compared."], "caution": "Some of these results are doubtful; see the notes after them.", "values": {"formation_energy_eV_per_atom": -1.095, "energy_above_hull_meV_per_atom": 60, "cohesive_energy_eV_per_atom": 3.77, "band_gap_eV": 0.84, "gap_is_direct": true, "least_direct_gap_eV": 0.84, "density_g_per_cm3": 5.59, "volume_Å3_per_atom": 38.2, "magnetic_order": "none", "formation_energy_with_spin_orbit_eV_per_atom": -1.087, "band_gap_with_spin_orbit_eV": 0.83, "least_direct_gap_with_spin_orbit_eV": 0.83, "dimensions_of_bonding": 3, "is_polar": false, "nearest_neighbours_Å": {"Ba–N": 2.78, "Ba–P": 3.11, "Ba–Bi": 3.55}, "neighbours": {"Ba1": "1 N at 2.78 Å, 1 P at 3.11 Å (N–Ba–P 157°) and 2 Bi at 3.59 and 3.65 Å [BaNPBi₂, with angles of 88 to 157°]", "Ba2": "1 N at 2.79 Å, 1 P at 3.12 Å (N–Ba–P 154°), 3 Bi (1 at 3.55, 1 at 3.92 and 1 at 4.00 Å) and 4 Ba at 3.92 to 3.97 Å", "Ba3": "1 N at 2.81 Å, 1 P at 3.11 Å (N–Ba–P 153°), 3 Bi (1 at 3.57, 1 at 3.93 and 1 at 3.96 Å) and 4 Ba (1 at 3.94, 1 at 3.95 and 2 at 3.96 Å)", "Bi": "8 Ba at 3.55 to 4.00 Å [1 more Ba at 4.54 Å]", "P": "6 Ba (4 at 3.11 and 2 at 3.12 Å) [PBa₆ octahedron]", "N": "6 Ba (2 at 2.78, 2 at 2.79 and 2 at 2.81 Å) [NBa₆ octahedron]"}, "lowest_mixture_of_other_formulas": [{"formula": "Ba3BiN", "space_group": "P6_3/mmc", "share_of_atoms": 0.5, "formation_energy_eV_per_atom": -1.087, "structure_is_from": "the Materials Project"}, {"formula": "Ba3BiP", "space_group": "Pnma", "share_of_atoms": 0.5, "formation_energy_eV_per_atom": -1.223, "structure_is_by_analogy": true}], "energy_above_that_mixture_meV_per_atom": 60}, "structure": {"cell": {"a": 8.05, "b": 8.225, "c": 14.046, "beta": 124.76}, "sites": [["Ba", "4e", 0.1934, 0.0185, 0.2644], ["Ba", "4e", 0.2566, 0.6919, 0.0375], ["Ba", "4e", 0.3485, 0.219, 0.0385], ["Bi", "4e", 0.262, 0.0455, 0.7505], ["P", "2a", 0, 0, 0], ["N", "2d", 0.5, 0, 0.5]], "relaxed_in": "r²SCAN+rVV10", "before_relaxation": {"source": "a calculated one from the Alexandria database", "space_group": "P2_1/c", "cell": {"a": 8.135, "b": 8.395, "c": 14.22, "beta": 124.73}, "sites": [["Ba", "4e", 0.1877, 0.0233, 0.2636], ["Ba", "4e", 0.2555, 0.6907, 0.0398], ["Ba", "4e", 0.3525, 0.2159, 0.0413], ["Bi", "4e", 0.2646, 0.0513, 0.7504], ["P", "2a", 0, 0, 0], ["N", "2d", 0.5, 0, 0.5]]}}, "notes_on_the_results": {"notes": ["No moments survive from a start with parallel spins.", "The band gap is direct, at Γ.", "Spin–orbit coupling changes the gap by at most a third, and on average narrows the direct gaps by under a third of the least one, so the bands are taken not to be inverted by it.", "Spin–orbit coupling narrows the gap in r²SCAN+rVV10 little, if at all. In our tests on such compounds of Pb, Bi or Po, that gap was typically 20 to 30% narrower than HSE06's, which may itself be too wide."], "on_the_method": {"known_error": "On compounds with a large volume per atom in our tests, it missed measured formation enthalpies by 0.06 eV per atom and volumes by 1.7% on average. Its competing phases and elements may have used any of our builds. Put on one zero, their energies agreed within 0.13 meV per atom in nine of ten, but about one magnetic run in fifty ended in another state."}}, "run_times": {"relaxation_and_ground_state": ["The learned potential PET-MAD, first guess at the structure, which DFT may not use (20 atoms): 16 s on 4 vCPUs (AMD EPYC).", "r²SCAN+rVV10 single point (20 atoms, 18 k-points, spin-polarised): 13 s on 16 vCPUs (AMD EPYC).", "r²SCAN+rVV10 single point (20 atoms, 18 k-points): 23 s on 4 vCPUs (AMD EPYC).", "r²SCAN+rVV10 relaxation, 2 runs (20 atoms): 20 s (24 k-points, 6 steps) and 27 s (60 k-points, 2 steps) on 16 vCPUs (AMD EPYC).", "r²SCAN+rVV10 single point with band energies, 2 runs (20 atoms, 36 k-points): 12 s (bands at 5 k-points) and 33 s (bands at 84 k-points) on 16 vCPUs (AMD EPYC).", "r²SCAN+rVV10+SOC single point with band energies, 2 runs (20 atoms, 18 k-points): 34 s (bands at 12 k-points) and 41 s (with a search for the band edges over many further k-points) on 16 vCPUs (AMD EPYC).", "Together these used 51 vCPU-minutes."]}}